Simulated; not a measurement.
{"series": "Guests making the same hops into vacancies of amorphous Ti₄₂C₁₇N₄₁, in which only the guest changes", "guest": "P", "host": "amorphous Ti₄₂C₁₇N₄₁", "what": "One P atom on a site of Ti, hopping into a vacancy of that site's element beside it. A real glass needn't diffuse by vacancies, which can close up, above all when it's warm.", "method": "Plane-wave PAW DFT in our DFT code, in neutral cells at the host's own lattice, with a Gaussian smearing of 0.1 eV and no vibrational terms. r²SCAN relaxed the atoms to about 0.025 eV/Å, and ran climbing-image elastic bands to 0.06, at the one k-point (¼, ¼, ¼) and without the program's default test that a top has only one unstable direction. Its energies are single points with a search for lower electronic states, on a shifted 2×2×2 mesh, with a smooth cutoff centred on 510 eV, and are extrapolated to no smearing. PBEsol and RPBE have the same structures, scaled to the host's volume in that functional, with no relaxation or search of their own, so a very low barrier can come out negative. They start from r²SCAN's state, or for a foreign guest from V to Ni afresh, with a moment on it.", "search": "The learned potential PET-MAD-S 1.6 tried 24 random vacancies, each with up to three of its nearest like atoms. 22 stayed open at both ends of a hop with a barrier, and each took its easiest such hop. r²SCAN ran 12 of them for the host's own atom, and these are among those that it confirmed. So they aren't a fair sample of all its sites, and probably favour that atom over a guest. A guest starts from that atom's band. The potential also relaxed three bowed paths for it, and r²SCAN ran the lowest that went another way, if that was about as low. Other neighbours' hops, and the vacancy's way back round the guest, weren't tried.", "definitions": "The substitution energy is that of exchanging a host atom for the guest, with both elements as reservoirs. It and the binding count from any lower state to which the host relaxed once its atom was put back (host_settled_by_eV). A vacancy's formation energy is against its own element too. The binding is positive where the guest makes the vacancy cheaper to form. The barrier is the path's top over its start. The activation over the host's own atom is the guest's barrier, less that atom's on the same hop and less the binding. An element's reference is its crystal, relaxed in each functional: black P, which swells by over 30% in RPBE; hexagonal close-packed Ti. A rate is (kT/h) exp(−barrier/kT), with that prefactor assumed, for a guest that is already at the start. It ignores the hop back, and so is no rate of diffusion. Neighbours lie within 0.45 Å of the sum of the two covalent radii. Charges and volumes are Bader's, and are null where the program warned of unstable basins at or beside the guest, and for Be, whose charges proved erratic. Moments are Hirshfeld's, and in a host that is otherwise no magnet a small one on the cell alone may be an artefact. atoms_near lists those within 3.6 Å of the guest, by their x, y and z from it in Å. band is at the one k-point, and gives each image's distance of the guest from its start in Å, and its energy in eV. Of the other bands, an unfinished one was usually stopped as too high, so its top is no saddle, and one to no well ends under 0.05 eV below its top. band's_warnings are the program's own codes. estimated_change_at_a_relaxed_volume_eV comes from the pressures and the bulk modulus, and isn't included in any value.", "lab_check": "This sort of host hasn't been checked. In metallic glasses, changes between guests in the main method's mean activation over the host's own atom missed those in measured activation energies of diffusion by 105% of their size.", "known_errors": "Sites differ, and one guest's barriers in one host scatter by a median 60% of their mean. A missed path leaves a barrier too high. Twice as many bowed paths from another seed moved 48 barriers by a mean of 0.000 eV (0.0% of their mean size). Going from the one k-point to the mesh moved 1309 barriers of voids and vacancies by a mean of 0.05 eV (5% of their mean size), and a 3×3×3 mesh then moved 16 voids' barriers by a mean of 0.02 eV (1% of their mean size). VASP's r²SCAN, on the same structures, differed from 23 barriers by a mean of 0.005 eV (0.5% of their mean size). The test of a top's order left 13 voids' barriers unchanged, 12 of them in metallic glasses. Three more, in trial cells of nitrides, gave no comparison, as the repeat found a lower start. No larger cell was tried.", "the_host": {"cells": "3 periodic cells with no surface, chosen from four or five for a low energy and no strong Bragg peak, though so small a cell can be partly ordered or demixed. Learned potentials quenched them from the melt (NEP89, under 1 GPa, at about 100 K/ps; PET-MAD-S 1.6 at about 800 K/ps), with springs to keep hot anions from pairing. The learned PET-MAD-S 1.6 annealed each briefly and kept whichever of 380 or more local disturbances, swaps of unlike atoms among them, lowered it, and r²SCAN relaxed it to about zero stress. Such a glass can still settle further, and a deposited film can be more porous, less pure or crystalline.", "atoms_in_a_cell": {"C": 20, "N": 50, "Ti": 50}, "in_r²SCAN_without_spin": {"density_g_cm3": 4.28, "one_cell's_rough_bulk_modulus_GPa": 150, "states_at_the_Fermi_level_per_eV_and_atom": 0.25, "mean_Bader_charges_e": {"C": -0.75, "N": -1.59, "Ti": 1.89}}}, "over_the_hops": {"on_Ti_sites": {"substitution_energy_eV": {"count": 4, "mean": {"r²SCAN": 3.87, "PBEsol": 3.64, "RPBE": 3.56}, "r²SCAN's_range": [3.17, 4.33], "r²SCAN's_standard_error": 0.27, "methods'_agreement_beyond_0.05_eV": {"on_each_member's_sign": {"agree": 4, "disagree": 0}, "on_each_pair's_order": {"agree": 6, "disagree": 0}}}, "binding_to_the_vacancy_eV": {"count": 2, "mean": {"r²SCAN": 0.8, "PBEsol": 0.91, "RPBE": 0.72}, "r²SCAN's_range": [0.14, 1.46], "r²SCAN's_standard_error": 0.66, "methods'_agreement_beyond_0.05_eV": {"on_each_member's_sign": {"agree": 2, "disagree": 0}, "on_each_pair's_order": {"agree": 1, "disagree": 0}}}, "barrier_eV": {"count": 3, "mean": {"r²SCAN": 1.63, "PBEsol": 1.66, "RPBE": 1.47}, "r²SCAN's_range": [1.49, 1.82], "r²SCAN's_standard_error": 0.1, "methods'_agreement_beyond_0.05_eV": {"on_each_member's_sign": {"agree": 3, "disagree": 0}, "on_each_pair's_order": {"agree": 3, "disagree": 0}}}, "activation_over_the_host's_own_atom_eV": {"count": 1, "mean": {"r²SCAN": 0.16, "PBEsol": 0.3, "RPBE": 0.1}, "methods'_agreement_beyond_0.05_eV": {"on_each_member's_sign": {"agree": 1, "disagree": 0}}}}}, "hops": [{"hop": 1, "cell": 1, "between_sites_of": "Ti", "no_barrier": "From both sites the guest relaxed to within 1 Å of one place, so it makes no hop between them.", "substitution_energy_eV": {"r²SCAN": 4.33, "PBEsol": 4.33, "RPBE": 4.02}, "binding_to_the_vacancy_eV": {"r²SCAN": 1.46, "PBEsol": 1.5, "RPBE": 1.33}, "barrier_of_the_host's_own_atom_eV": {"r²SCAN": 1.7, "PBEsol": 1.65, "RPBE": 1.57}, "vacancy's_formation_energy_with_no_guest_eV": {"r²SCAN": 4.59, "PBEsol": 5.22, "RPBE": 3.99}, "host_settled_by_eV": {"r²SCAN": 0.27}, "in_r²SCAN": {"with_no_vacancy": {"distance_from_the_site_Å": 0.8, "neighbours": {"C": {"count": 1, "shortest_Å": 1.77, "mean_Å": 1.77}, "N": {"count": 2, "shortest_Å": 1.67, "mean_Å": 1.69}, "Ti": {"count": 4, "shortest_Å": 2.53, "mean_Å": 2.75}}, "charge_e": 2.06, "volume_Å³": 10.1, "moment_μB": 0.0}, "at_the_start": {"neighbours": {"C": {"count": 1, "shortest_Å": 1.7, "mean_Å": 1.7}, "N": {"count": 2, "shortest_Å": 1.67, "mean_Å": 1.67}, "Ti": {"count": 2, "shortest_Å": 2.55, "mean_Å": 2.84}}, "charge_e": 2.34, "volume_Å³": 9.8, "moment_μB": 0.0}}}, {"hop": 2, "cell": 2, "between_sites_of": "Ti", "no_binding": "The guest's places with and without the vacancy are 1.1 Å apart, so the difference between two sites might count as binding.", "barrier_eV": {"r²SCAN": 1.49, "PBEsol": 1.39, "RPBE": 1.28}, "substitution_energy_eV": {"r²SCAN": 3.17, "PBEsol": 2.75, "RPBE": 2.94}, "barrier_of_the_host's_own_atom_eV": {"PBEsol": 1.84, "RPBE": 1.67}, "vacancy's_formation_energy_with_no_guest_eV": {"r²SCAN": 3.32, "PBEsol": 3.8, "RPBE": 2.87}, "log10_of_the_hop's_rate_per_s": {"100 °C": {"r²SCAN": -7.2, "PBEsol": -5.9, "RPBE": -4.4, "spread": 2.8}, "400 °C": {"r²SCAN": 2.0, "PBEsol": 2.7, "RPBE": 3.6, "spread": 1.6}}, "in_r²SCAN": {"with_no_vacancy": {"distance_from_the_site_Å": 0.5, "neighbours": {"C": {"count": 1}, "N": {"count": 3, "shortest_Å": 1.61, "mean_Å": 1.67}, "Ti": {"count": 3, "shortest_Å": 2.95, "mean_Å": 2.99}}, "charge_e": 3.25, "volume_Å³": 4.5, "moment_μB": 0.0}, "at_the_start": {"neighbours": {"C": {"count": 1, "shortest_Å": 1.72, "mean_Å": 1.72}, "N": {"count": 3, "shortest_Å": 1.64, "mean_Å": 1.65}, "Ti": {"count": 4, "shortest_Å": 2.71, "mean_Å": 2.8}}, "charge_e": 3.46, "volume_Å³": 3.8, "moment_μB": 0.0}, "at_the_top": {"neighbours": {"C": {"count": 1, "shortest_Å": 1.78, "mean_Å": 1.78}, "N": {"count": 2, "shortest_Å": 1.6, "mean_Å": 1.62}, "Ti": {"count": 5, "shortest_Å": 2.82, "mean_Å": 2.99}}, "charge_e": 2.58, "volume_Å³": 8.1, "moment_μB": 0.0, "atoms_near": "N -0.94 -0.81 1.02; N 1.55 -0.54 0.16; C -1.25 0.60 -1.13; N -0.66 -1.87 -1.76; Ti 0.87 -1.97 1.82; N 1.37 2.47 -0.67; N 1.31 0.41 -2.56; Ti -2.23 -1.89 -0.47; N -1.62 2.13 1.27; Ti -2.87 0.70 0.40; C -1.91 1.75 -1.51; Ti -0.27 3.08 0.00; Ti -0.40 0.09 -3.07; Ti 2.91 0.31 1.46; N 0.92 -0.57 3.10; N -0.02 -3.42 0.44; Ti 2.65 1.48 -1.72"}, "moving_most_across_the_top": "the guest", "jump_Å": 1.67, "neighbours_left_behind": 5, "other_atoms_that_moved_over_1_Å": ["C 1.3"], "band": [[0.0, 0.0], [0.7, 1.45], [1.2, 1.25], [1.2, 1.22], [1.3, 1.24], [1.6, 0.96], [1.7, 0.6], [1.6, 0.61], [1.6, 0.62], [1.6, 0.7], [1.7, 0.9]], "band_ended_unconverged_with_forces_eV_Å": {"at_its_top": 0.006, "largest": 0.07}, "moved_with_spin": false, "rise_in_the_cell's_pressure_from_start_to_top_GPa": 0.17, "estimated_change_at_a_relaxed_volume_eV": {"barrier": 0.0}}}, {"hop": 3, "cell": 2, "between_sites_of": "Ti", "no_binding": "The guest's places with and without the vacancy are 1.5 Å apart, so the difference between two sites might count as binding.", "doubts": ["At the start, the guest lies over 1 Å from its place in the hop of the host's own atom."], "barrier_eV": {"r²SCAN": 1.82, "PBEsol": 1.82, "RPBE": 1.68}, "end_over_start_eV": {"r²SCAN": 0.75, "PBEsol": 0.69, "RPBE": 0.82}, "substitution_energy_eV": {"r²SCAN": 4.24, "PBEsol": 4.03, "RPBE": 3.82}, "barrier_of_the_host's_own_atom_eV": {"r²SCAN": 0.81, "PBEsol": 0.87, "RPBE": 0.83}, "vacancy's_formation_energy_with_no_guest_eV": {"r²SCAN": 4.2, "PBEsol": 4.57, "RPBE": 3.5}, "log10_of_the_hop's_rate_per_s": {"100 °C": {"r²SCAN": -11.8, "PBEsol": -11.7, "RPBE": -9.8, "spread": 2.0}, "400 °C": {"r²SCAN": -0.5, "PBEsol": -0.5, "RPBE": 0.6, "spread": 1.1}}, "in_r²SCAN": {"with_no_vacancy": {"distance_from_the_site_Å": 0.5, "neighbours": {"C": {"count": 1, "shortest_Å": 2.04, "mean_Å": 2.04}, "N": {"count": 2, "shortest_Å": 1.67, "mean_Å": 1.68}, "Ti": {"count": 5, "shortest_Å": 2.59, "mean_Å": 2.83}}, "charge_e": 1.66, "volume_Å³": 10.1, "moment_μB": 0.0}, "at_the_start": {"neighbours": {"N": {"count": 2, "shortest_Å": 1.72, "mean_Å": 1.73}, "Ti": {"count": 5, "shortest_Å": 2.6, "mean_Å": 2.77}}, "charge_e": 1.09, "volume_Å³": 14.5, "moment_μB": 0.0}, "at_the_top": {"neighbours": {"C": {"count": 1, "shortest_Å": 1.93, "mean_Å": 1.93}, "N": {"count": 1, "shortest_Å": 2.18, "mean_Å": 2.18}, "Ti": {"count": 4, "shortest_Å": 2.46, "mean_Å": 2.81}}, "charge_e": 0.03, "volume_Å³": 18.8, "moment_μB": 0.0}, "moving_most_across_the_top": "the guest", "at_the_end": {"neighbours": {"C": {"count": 1, "shortest_Å": 1.82, "mean_Å": 1.82}, "N": {"count": 2, "shortest_Å": 1.67, "mean_Å": 1.7}, "Ti": {"count": 3, "shortest_Å": 2.56, "mean_Å": 2.83}}, "charge_e": 2.04, "volume_Å³": 10.0, "moment_μB": 0.0}, "jump_Å": 2.77, "neighbours_left_behind": 7, "other_atoms_that_moved_over_1_Å": [], "band": [[0.0, 0.0], [0.3, 0.32], [1.0, 1.81], [1.8, 0.9], [2.1, 1.16], [2.2, 1.1], [2.3, 1.45], [2.8, 0.8]], "band's_warnings": ["neb_end_point"], "other_bands'_tops_eV": ["1.92"], "moved_with_spin": false, "rise_in_the_cell's_pressure_from_start_to_top_GPa": 0.38, "estimated_change_at_a_relaxed_volume_eV": {"barrier": -0.03}}}, {"hop": 4, "cell": 3, "between_sites_of": "Ti", "barrier_eV": {"r²SCAN": 1.59, "PBEsol": 1.76, "RPBE": 1.46}, "end_over_start_eV": {"r²SCAN": 0.85, "PBEsol": 0.93, "RPBE": 0.71}, "substitution_energy_eV": {"r²SCAN": 3.74, "PBEsol": 3.43, "RPBE": 3.44}, "binding_to_the_vacancy_eV": {"r²SCAN": 0.14, "PBEsol": 0.32, "RPBE": 0.11}, "activation_over_the_host's_own_atom_eV": {"r²SCAN": 0.16, "PBEsol": 0.3, "RPBE": 0.1}, "barrier_of_the_host's_own_atom_eV": {"r²SCAN": 1.29, "PBEsol": 1.15, "RPBE": 1.25}, "vacancy's_formation_energy_with_no_guest_eV": {"r²SCAN": 3.02, "PBEsol": 3.43, "RPBE": 2.49}, "log10_of_the_hop's_rate_per_s": {"100 °C": {"r²SCAN": -8.5, "PBEsol": -10.9, "RPBE": -6.8, "spread": 4.1}, "400 °C": {"r²SCAN": 1.3, "PBEsol": 0.0, "RPBE": 2.2, "spread": 2.2}}, "in_r²SCAN": {"with_no_vacancy": {"distance_from_the_site_Å": 0.3, "neighbours": {"C": {"count": 2, "shortest_Å": 1.78, "mean_Å": 1.81}, "N": {"count": 2, "shortest_Å": 1.61, "mean_Å": 1.64}, "Ti": {"count": 4, "shortest_Å": 2.74, "mean_Å": 2.92}}, "charge_e": 3.0, "volume_Å³": 5.2, "moment_μB": 0.0}, "at_the_start": {"neighbours": {"C": {"count": 2, "shortest_Å": 1.8, "mean_Å": 1.84}, "N": {"count": 2, "shortest_Å": 1.62, "mean_Å": 1.63}, "Ti": {"count": 4, "shortest_Å": 2.64, "mean_Å": 2.91}}, "charge_e": 2.95, "volume_Å³": 5.3, "moment_μB": 0.0}, "at_the_top": {"neighbours": {"C": {"count": 1, "shortest_Å": 1.74, "mean_Å": 1.74}, "N": {"count": 1, "shortest_Å": 1.6, "mean_Å": 1.6}, "Ti": {"count": 2, "shortest_Å": 2.36, "mean_Å": 2.41}}, "charge_e": 1.52, "volume_Å³": 11.4, "moment_μB": 0.0, "atoms_near": "N 1.22 0.87 0.57; C -0.33 -1.69 0.21; Ti -1.07 -1.01 -1.85; N -1.62 0.26 1.75; Ti -0.51 1.95 1.40; C -2.39 0.87 -1.11; C -0.71 -2.30 1.47; N 0.81 -1.16 -2.56; N -1.66 0.90 -2.25; N -2.35 1.93 -0.21; Ti -2.54 -1.38 1.28; Ti 2.06 2.51 -0.45; Ti 2.12 1.07 2.29; N 2.47 1.17 -1.91; N 2.15 -1.13 2.30; N 2.45 -2.30 -0.31; C -3.27 -0.22 -0.82; Ti 1.14 -2.92 -1.41; Ti 1.18 -2.92 1.44; N 0.49 3.44 0.40"}, "moving_most_across_the_top": "N, 2.4 Å from the guest", "at_the_end": {"neighbours": {"N": {"count": 2, "shortest_Å": 1.65, "mean_Å": 1.69}, "Ti": {"count": 5, "shortest_Å": 2.7, "mean_Å": 2.84}}, "charge_e": 1.3, "volume_Å³": 12.9, "moment_μB": 0.0}, "jump_Å": 2.42, "neighbours_left_behind": 6, "other_atoms_that_moved_over_1_Å": [], "band": [[0.0, 0.0], [0.2, 0.57], [0.5, 0.7], [1.2, 0.63], [1.2, 0.58], [1.4, 1.59], [1.6, 1.38], [2.2, 1.14], [2.4, 0.99], [2.3, 1.18], [2.4, 0.87]], "band's_warnings": ["neb_end_point"], "other_bands'_tops_eV": ["2.01"], "moved_with_spin": false, "rise_in_the_cell's_pressure_from_start_to_top_GPa": 0.87, "estimated_change_at_a_relaxed_volume_eV": {"barrier": 0.01}}}], "run_times": ["r²SCAN relaxations and elastic bands in our DFT code, for a hop into a vacancy, 4 runs (119 atoms): 29 to 48 s each on one H200.", "searches for lower electronic states, and single points in r²SCAN, PBEsol and RPBE, in our DFT code, 7 runs (119 to 120 atoms): 31 to 98 s each on one H200.", "a search for paths on the learned potential PET-MAD-S 1.6, 4 runs (119 atoms): 69 to 906 s each on 4 vCPUs (AMD EPYC).", "r²SCAN relaxations and elastic bands in our DFT code, for a hop into a vacancy, 4 runs (119 atoms): 23 to 197 s each on one H100.", "searches for lower electronic states, and single points in r²SCAN, PBEsol and RPBE, in our DFT code, 9 runs (119 to 120 atoms): 30 to 113 s each on one H100.", "r²SCAN relaxations in our DFT code, of a guest on the host's site, 4 runs (120 atoms): 200 to 374 s each on 8 vCPUs (AMD EPYC, Intel Xeon).", "r²SCAN relaxation of an element's crystal in our DFT code, 2 runs (2 to 4 atoms): 12 to 27 s each on 8 vCPUs (AMD EPYC).", "PBEsol relaxation of an element's crystal in our DFT code, 2 runs (2 to 4 atoms): 8 to 21 s each on 8 vCPUs (AMD EPYC).", "RPBE relaxation of an element's crystal in our DFT code, 2 runs (2 to 4 atoms): 8 to 36 s each on 8 vCPUs (AMD EPYC)."]}